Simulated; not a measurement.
{"formula": "Cs3Sc2As3", "space_group": "P2_1/m", "property": "refractive index and optical absorption", "method": {"name": "r²SCAN+rVV10 by independent particles, moved to HSE06's gap, without excitons, local fields, phonons or spin–orbit coupling", "program": "dft", "known_error": "In our tests on 54 crystals with direct gaps over 1.2 eV, it missed the refractive index measured below the gap by 3% on average, while Abbe numbers were about a quarter too high, and absorption near the edge was often only half the measured."}, "notes": ["The onsets share the error of HSE06's gap. In our tests on 150 semiconductors to which it gave 1 to 4 eV, HSE06 missed the measured gap by 0.3 eV on average, and was up to about 1 eV too narrow in ionic ones.", "Coordinates of k are in the reciprocal axes of the conventional cell."], "caution": "Some of these results are doubtful; see the notes after them.", "structure": {"cell": {"a": 8.021, "b": 6.641, "c": 11.493, "beta": 110.23}, "sites": [["Cs", "2e", 0.0172, 0.25, 0.1412], ["Cs", "2e", 0.348, 0.25, 0.9433], ["Cs", "2e", 0.9613, 0.25, 0.5902], ["Sc", "4f", 0.4854, 0.5011, 0.3427], ["As", "2e", 0.3405, 0.25, 0.468], ["As", "2e", 0.665, 0.25, 0.259], ["As", "2e", 0.7235, 0.25, 0.8192]], "relaxed_in": "r²SCAN+rVV10", "starting_structure": "a guess, made by putting other elements into another crystal's structure, and relaxing or resizing it with learned potentials"}, "values": {"refractive_index_at_long_wavelengths": 2.48, "electronic_permittivity": 6.14, "refractive_index_at_589_nm": 3.09, "refractive_index_at_589_nm_by_polarisation": {"at 41° from a": 2.91, "at 20° from c": 3.0, "along b": 3.34}, "birefringence_at_long_wavelengths": 0.166, "birefringence_at_589_nm": 0.436, "abbe_number": null, "onset_of_direct_absorption_at_1_per_μm_eV": 1.96, "onset_above_band_gap_eV": 0.83, "onset_of_direct_absorption_at_10_per_μm_eV": 2.29, "direct_absorption_at_589_nm_per_μm": 3.4, "efficiency_of_an_ideal_solar_cell_0.5_μm_thick_by_direct_absorption_percent": 17.1}, "ground_state": {"method": "r²SCAN+rVV10", "program": "dft", "energy_above_hull_meV_per_atom": 17, "magnetic_order": "none"}, "notes_on_the_results": {"notes": ["Every transition is moved up by 0.44 eV, which makes the least direct gap 1.15 eV, as in HSE06. The band gap in HSE06 is 1.13 eV, and without phonons nothing is absorbed between the two.", "The transition across r²SCAN+rVV10's least direct gap, at the zone-boundary point k = (0.5, 0, −0.5), is weak: its Kane energy 2|p|²/m is 0.04 eV, as a mean over polarisations. The first transition at that point whose mean Kane energy is 1 eV or more lies 0.95 eV higher.", "Direct absorption that is under 1 per μm, but can still matter in a thick piece, begins at the least direct gap of 1.15 eV.", "Some polarisation reaches 1 per μm at 1.40 eV, but from 1.48 to 1.90 eV none does, and only at 2.06 eV do they all. The first polarisation lies nearly perpendicular to the bc plane and the last along b, 90° apart. In between, the strongest absorption falls back to 0.47 per μm, at 1.87 eV.", "Up to 8 eV, the mean ε₂, smoothed by 0.1 eV, has a peak of 7.1 at 3.8 eV.", "Light of 589 nm lies above the direct gap, so the index there is the real part of a complex one, which we haven't tested and which can change fast with the wavelength. The mean index doesn't rise from 656 nm to 486, where it is 2.85 and 2.84, so it has no Abbe number.", "Sunlight (AM1.5G) offers 43.2 mA/cm² above the band gap of 1.13 eV, of which a film 500 nm thick on a mirror, with no reflection at its front, absorbs 22.5. With only the radiative loss of a perfect absorber with that gap, a film's efficiency would be 17.1%.", "A weaker band lies below the main absorption, and the onset at 1 per μm may be either's.", "The remaining notes are on the crystal's structure and ground state.", "At its size, the gap in r²SCAN+rVV10 is typically 20 to 40% too narrow, by our tests, and can be under half the real one."]}, "run_times": {"this_property": ["HSE06 single point with band energies (16 atoms, 24 k-points, bands at 2 k-points): 38 s on 32 vCPUs (Intel Xeon).", "r²SCAN+rVV10 single point with independent-particle optics (16 atoms, 72 k-points, 36-point k-mesh for the optics, 212 bands, k·p interpolation between the k-points): 48 s on 16 vCPUs (Intel Xeon).", "r²SCAN+rVV10 single point with independent-particle optics (16 atoms, 72 k-points, 1 k-point for the optics, 48 empty bands): 22 s on 16 vCPUs (Intel Xeon).", "Together these used 39 vCPU-minutes."]}}